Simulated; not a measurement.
{"formula": "SrYZn2", "space_group": "P4/mmm", "property": "relaxed structure and formation energy", "method": {"name": "r²SCAN", "program": "dft", "known_error": "On alloys and other crystals with few anions or none in our tests, it missed measured formation enthalpies by 0.05 eV per atom and volumes by 1.5% on average. Its competing phases and elements may have used any of our builds. Put on one zero, their energies agreed within 0.13 meV per atom in nine of ten, but about one magnetic run in fifty ended in another state."}, "notes": ["A learned potential took the relaxation's first steps, and DFT finished it. No distortion of lower symmetry was looked for, except any that an order of spins or orbitals brings, so the crystal may be unstable against one.", "The hull is built from a list of measured and predicted phases of these elements, in the same method. Most of those were relaxed by a learned potential and then loosely by DFT, which in a few left the potential's cell as it was.", "In our tests the cohesive energies of 22 transition metals missed by 0.4 eV per atom on average, and a compound carries its elements' errors in proportion.", "The states at the Fermi level are averaged over about 0.1 eV.", "The formation energy is relative to fcc Sr (ferromagnetic in r²SCAN, unlike the real metal; the moments lower that metal by about 8 meV per Sr atom), hcp Y (ferromagnetic in r²SCAN, unlike the real metal; the moments lower that metal by about 40 meV per Y atom) and hcp Zn."], "values": {"formation_energy_eV_per_atom": -0.276, "energy_above_hull_meV_per_atom": 64, "cohesive_energy_eV_per_atom": 2.49, "band_gap_eV": 0.0, "states_at_fermi_level_per_eV_per_atom": 0.73, "unenhanced_sommerfeld_coefficient_mJ_per_K2_per_mol_of_atoms": 1.72, "density_g_per_cm3": 4.98, "volume_Å3_per_atom": 25.63, "magnetic_order": "none", "dimensions_of_bonding": 3, "is_polar": false, "nearest_neighbours_Å": {"Y–Zn": 3.04, "Sr–Zn": 3.41}, "neighbours": {"Sr": "8 Zn at 3.41 Å, 2 Y at 3.70 Å and 4 Sr at 3.72 Å", "Y": "8 Zn at 3.04 Å and 2 Sr at 3.70 Å", "Zn": "4 Y at 3.04 Å, 1 Zn at 3.05 Å and 4 Sr at 3.41 Å"}, "shortest_distances_of_other_pairs_Å": {"Y–Y": 3.72}, "lowest_mixture_of_other_formulas": [{"formula": "YZn2", "space_group": "Imma", "share_of_atoms": 0.75, "formation_energy_eV_per_atom": -0.453, "structure_is_by_analogy": true}, {"formula": "Sr", "share_of_atoms": 0.25}], "energy_above_that_mixture_meV_per_atom": 64}, "structure": {"cell": {"a": 3.723, "c": 7.395}, "sites": [["Sr", "1a", 0, 0, 0], ["Y", "1b", 0, 0, 0.5], ["Zn", "2h", 0.5, 0.5, 0.2939]], "relaxed_in": "r²SCAN", "before_relaxation": {"source": "a calculated one from the Alexandria database", "space_group": "P4/mmm", "cell": {"a": 3.75, "c": 7.409}, "sites": [["Sr", "1a", 0, 0, 0], ["Y", "1b", 0, 0, 0.5], ["Zn", "2h", 0.5, 0.5, 0.2911]]}}, "notes_on_the_results": {"notes": ["Another structure of this formula, one built by analogy with a form of YMgZn₂, in space group Fm-3m, lies 79 meV per atom above the crystal.", "No lower state came from starting with parallel or opposed spins."]}, "run_times": {"relaxation_and_ground_state": ["The learned potential PET-MAD, first guess at the structure, which DFT may not use (4 atoms): 10 s on 4 vCPUs (AMD EPYC).", "r²SCAN single point, 11 runs: from 6 s (4 atoms, 294 k-points, light settings) to 15 s (8 atoms, 150 k-points, spin-polarised, light settings) on 4 vCPUs (AMD EPYC), summing to 1.7 min.", "r²SCAN relaxation (4 atoms, 384 k-points, 5 steps): 13 s on 4 vCPUs (AMD EPYC).", "r²SCAN relaxation (4 atoms, 1,944 k-points, 6 steps): 13 s on 16 vCPUs (AMD EPYC).", "r²SCAN single point with band energies (4 atoms, 432 k-points, bands at 205 k-points): 12 s on 4 vCPUs (AMD EPYC).", "Together these used 13 vCPU-minutes."]}}